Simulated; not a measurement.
{"formula": "GaSe2", "space_group": "P1", "property": "self-trapping of a carrier as a small polaron", "of": {"carrier": "hole"}, "method": {"name": "r²SCAN+rVV10 supercell at one k-point, searched from several distortions in PBEsol, with the carrier's self-interaction avoided by taking its energy from an orbital of the distorted, neutral cell and its forces from a run with a twentieth of it", "program": "VASP 6.6.1, with our DFT code for the permittivities", "known_error": "In 34 cases in oxides and halides, of which only three were free holes, it agreed with measurement on whether a carrier traps itself."}, "notes": ["A starting distortion around a single atom was calculated for Se, and for no other element.", "Only a few of the crystal's bonds and sites were distorted, so a trap elsewhere isn't ruled out."], "caution": "The crystal's structure or ground state is in some doubt; see the notes after the results.", "values": {"trapping_energy_eV": 0.0}, "structure": {"cell": {"a": 3.849, "b": 6.041, "c": 6.901, "alpha": 69.54, "beta": 87.06, "gamma": 81.91}, "sites": [["Ga", "1a", 0, 0, 0], ["Ga", "1a", 0.324, 0.582, 0.739], ["Se", "1a", 0.1234, 0.9949, 0.6667], ["Se", "1a", 0.4014, 0.4863, 0.4292], ["Se", "1a", 0.4973, 0.8919, 0.2387], ["Se", "1a", 0.8427, 0.4184, 0.9709]], "relaxed_in": "r²SCAN+rVV10", "starting_structure": "a calculated one from the Alexandria database"}, "ground_state": {"method": "r²SCAN+rVV10", "program": "our DFT code", "energy_above_hull_meV_per_atom": 82, "magnetic_order": "none"}, "notes_on_the_results": {"notes": ["The supercell has 48 atoms, and its images lie 10.6 Å apart. In that cell, at one mean-value k-point, away from Γ, VASP relaxed five starting distortions with PBEsol, in which none bound the hole, and then the likeliest of them with r²SCAN+rVV10. In r²SCAN+rVV10, at that k-point, the undistorted cell's highest filled orbital is 95% on Se, counting only what lies within spheres about the atoms.", "No self-trapped hole was found. From the likeliest starting structure it spread too far to count as localised in both functionals, even when the forces that it exerts on the atoms were artificially increased. So the trapping energy is given as 0. A large polaron, wider than the cell, isn't ruled out.", "The remaining notes are on the crystal's structure and ground state.", "At its size, the gap in r²SCAN+rVV10 is typically 20 to 40% too narrow, by our tests, and can be under half the real one."]}, "run_times": {"this_property": ["Our DFT code, r²SCAN single point, 2 runs (6 atoms): 13 s (72 k-points) and 30 s (280 k-points) on 4 vCPUs (AMD EPYC).", "Our DFT code, r²SCAN single point with band energies, 3 runs (6 atoms, 72 k-points): from 17 s (bands at 75 k-points) to 27 s (bands at 216 k-points) on 4 vCPUs (AMD EPYC), summing to 66 s.", "Our DFT code, r²SCAN DFPT Γ-point phonons, permittivity and Born charges with their ground state (6 atoms, 160 k-points, 576-point k-mesh for the density and further k-points of its own for the field's response): 1.9 min on 16 vCPUs (AMD EPYC)."]}}